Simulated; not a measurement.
{"material": "TiNi on Si(111)", "family": "metallic compounds on silicon and germanium", "design": {"semiconductor": "Si", "face": "(111)", "contact": "TiNi"}, "name": "TiNi on Si(111)", "semiconductor": "Si", "semiconductor_face": "(111)", "contact": "TiNi", "contact_structure": "relaxed from COD 9010010", "contact_space_group": "P2_1/m", "spin": "none, so any magnetic order is left out", "terminating_element": null, "segregated_element": null, "method": "Periodic cells of alternating semiconductor and contact, each with two interfaces and its own orientation of the contact, which takes the strain. The learned potential PET-MAD chose each cell's endings and arrangement. Our DFT code then relaxed all but the semiconductor's middle in r²SCAN (PAW, 480 eV). A barrier joins r²SCAN's Fermi level to the bulk's HSE06 band edges through the electrostatic potential in that middle, with spin–orbit coupling in the valence edge. It and the interface energy are means of the cell's two interfaces. The interface energy is against the bulk semiconductor and the strained contact, whose strain energy is the learned potential's, at the chemical potentials given, which are in the middle of any range that is left free, and against the pure element for any added atoms. That with no reservoir has each cell at the potentials that favour it least, of those that the two crystals allow. A relaxation has settled once its forces are under 0.12 eV/Å and the next step promises under 0.03 eV, or once they are under 0.35 eV/Å and two steps have gained under 0.03 eV.", "check_against_measurements": {"summary": "This method failed its comparison with measurements on such contacts. Against published barriers of 12 compound contacts on Si and Ge, half of them sputtered nitrides and most with one reading, it was 0.30 eV off (root mean square). The difference between two contacts was 0.36 eV off, which is worse than the 0.26 eV of predicting none, and had the right sign in only 7 of 18 pairs that differ by 0.2 eV or more. Three of the nitrides, including the worst miss, had an amorphous layer at the interface, which the calculation lacks, but it fails without them too. SiGe and interface energies are unchecked. So these values are this method's, and aren't known to be a real contact's.", "properties": {}}, "notes": ["every interface is clean and at 0 K; the search lets the outer 3 to 4 Å of each crystal mix, which for a reactive metal can take up most or all of the contact, as that may be only 11 Å thick", "the search is short and can miss the lowest arrangement, and the barriers have no image lowering or band bending", "the k-mesh is shifted to leave out the zone's centre, so states at a band's very edge aren't sampled; a negative barrier means that the Fermi level lies in the band, and its size is rough", "VASP supplied the band edges' small steps from the k-mesh to the true extrema, and the spin–orbit shift"], "caution": "Some of these results are doubtful; see the notes after them.", "electron_barrier_eV": 0.36, "hole_barrier_eV": 0.76, "hse06_band_gap_eV": 1.12, "interface_energy_J_per_m2": -0.37, "interface_energy_with_no_reservoir_J_per_m2": -0.13, "values_are": "means over the cells", "cells_without_a_result": 0, "barrier_standard_error_eV": 0.15, "barrier_standard_error_is": "from the difference between a cell's two interfaces", "chemical_potentials_against_the_elements_eV": {"Si": 0.0, "Ti": -0.41, "Ni": -0.41}, "cells": [{"contact_face": "(10-2)", "contact_strains_percent": [4.2, -3.2], "area_angstrom2": 51.3, "formula": "Ni26Si64Ti22", "electron_barrier_eV": 0.33, "hole_barrier_eV": 0.79, "interface_energy_J_per_m2": -0.45, "rough_electron_barriers_at_the_semiconductors_upper_and_lower_faces_from_the_field_in_its_middle_eV": [-0.13, 0.79], "depth_of_the_deepest_atom_whose_bonding_differs_from_the_bulks_angstrom": 3.9, "k_mesh": [4, 4, 1], "largest_force_eV_per_angstrom": 0.11, "relaxation_settled": true, "thickest_mixed_layer_angstrom": 1.8, "contact_atoms": 48, "contact_atoms_over_3.6_angstrom_from_the_semiconductors": 20, "structure_from_the_learned_potential": {"lattice_angstrom": [[7.693, 0.0, 0.0], [-3.846, 6.662, 0.0], [-1.935, -2.507, 35.772]], "species": ["Ni", "Ni", "Ni", "Ni", "Ti", "Ti", "Ti", "Ti", "Ni", "Ni", "Si", "Si", "Si", "Si", "Ni", "Ni", "Si", "Si", "Ni", "Ni", "Si", "Si", "Si", "Si", "Si", "Si", "Si", "Si", "Si", "Si", "Si", "Si", "Si", "Si", "Si", "Si", "Si", "Si", "Si", "Si", "Si", "Si", "Si", "Si", "Si", "Si", "Si", "Si", "Si", "Si", "Si", "Si", "Si", "Si", "Si", "Si", "Si", "Si", "Si", "Si", "Si", "Si", "Si", "Si", "Si", "Si", "Si", "Si", "Si", "Si", "Ti", "Ti", "Si", "Si", "Si", "Si", "Ni", "Si", "Si", "Si", "Ni", "Si", "Ni", "Ni", "Ti", "Ti", "Ti", "Ti", "Ni", "Ni", "Ni", "Ni", "Ti", "Ti", "Ti", "Ti", "Ni", "Ni", "Ni", "Ni", "Ti", "Ti", "Ti", "Ti", "Ni", "Ni", "Ni", "Ni", "Ti", "Ti", "Ti", "Ti"], "cartesian_positions_angstrom": [[3.848, 3.235, -15.238], [0.003, 3.323, -15.15], [-1.924, 6.519, -14.267], [1.926, 6.526, -14.261], [1.962, 3.949, -13.759], [-1.957, 3.947, -13.758], [0.007, 1.366, -13.512], [3.846, 1.355, -13.512], [0.001, 5.415, -13.16], [3.848, 5.461, -13.107], [-1.916, 6.442, -11.948], [1.918, 6.442, -11.945], [0.003, 3.482, -11.848], [3.849, 3.48, -11.818], [5.772, 2.149, -11.618], [1.925, 2.15, -11.618], [0.005, 1.133, -10.682], [3.851, 1.137, -10.675], [0.001, 5.512, -10.694], [3.849, 5.512, -10.664], [-1.914, 4.158, -10.3], [1.921, 4.159, -10.3], [0.004, 6.658, -8.454], [3.849, 6.652, -8.452], [5.775, 3.352, -8.118], [1.925, 3.353, -8.117], [5.775, 1.068, -7.522], [1.925, 1.068, -7.523], [3.85, 4.474, -7.421], [0.003, 4.479, -7.421], [1.923, 1.11, -5.104], [0.0, 4.442, -5.104], [5.77, 1.11, -5.104], [3.846, 4.442, -5.104], [3.846, 2.221, -4.318], [1.923, 5.552, -4.318], [0.0, 2.221, -4.318], [-1.923, 5.552, -4.318], [3.846, 2.221, -1.963], [1.923, 5.552, -1.963], [0.0, 2.221, -1.963], [-1.923, 5.552, -1.963], [-1.923, 3.331, -1.178], [-3.846, 6.662, -1.178], [1.923, 3.331, -1.178], [0.0, 6.662, -1.178], [-1.923, 3.331, 1.178], [-3.846, 6.662, 1.178], [1.923, 3.331, 1.178], [0.0, 6.662, 1.178], [0.0, 4.442, 1.963], [1.923, 1.11, 1.963], [3.846, 4.442, 1.963], [5.77, 1.11, 1.963], [0.0, 4.442, 4.318], [1.923, 1.11, 4.318], [3.846, 4.442, 4.318], [5.77, 1.11, 4.318], [1.923, 5.552, 5.104], [3.846, 2.221, 5.104], [-1.923, 5.552, 5.104], [0.0, 2.221, 5.104], [3.835, 2.116, 7.443], [-0.012, 2.118, 7.445], [-1.93, 5.542, 7.466], [1.916, 5.601, 7.475], [1.913, 3.344, 8.14], [5.758, 3.297, 8.162], [-3.829, 6.582, 8.371], [-0.032, 6.58, 8.373], [3.525, 2.289, 10.064], [0.315, 2.291, 10.07], [1.92, 4.196, 10.343], [-1.926, 3.562, 10.433], [3.871, 6.547, 10.778], [-0.039, 6.551, 10.783], [-1.929, 5.409, 11.705], [5.773, 1.401, 11.717], [3.812, 4.165, 11.904], [0.026, 4.167, 11.909], [1.916, 5.758, 11.901], [1.913, 1.16, 11.94], [3.83, 2.094, 12.928], [0.008, 2.111, 12.95], [4.043, 6.202, 13.571], [-0.209, 6.2, 13.575], [1.929, 3.667, 13.753], [-1.937, 3.566, 13.806], [5.763, 0.824, 13.924], [1.918, 1.226, 14.324], [-0.023, 4.305, 15.223], [3.858, 4.324, 15.243], [4.006, 1.714, 15.592], [-0.174, 1.707, 15.595], [-1.924, 5.81, 15.927], [1.912, 5.803, 15.849], [1.917, 3.114, 16.231], [5.763, 3.252, 16.438], [0.014, 6.471, 17.32], [3.818, 6.463, 17.314], [3.788, 3.837, 17.739], [0.042, 3.84, 17.731], [1.916, 1.267, 17.986], [5.763, 1.238, 18.076], [1.914, 5.301, 18.407], [-1.931, 5.331, 18.416], [3.828, 1.918, 19.477], [0.002, 1.916, 19.474], [3.813, 5.97, 19.86], [0.014, 5.971, 19.861], [1.911, 3.366, 20.107], [5.764, 3.41, 20.07]]}, "structure_relaxed_in_r2scan": {"lattice_angstrom": [[7.693, 0.0, 0.0], [-3.846, 6.662, 0.0], [-1.907, -2.561, 35.819]], "species": ["Ni", "Ni", "Ni", "Ni", "Ti", "Ti", "Ti", "Ti", "Ni", "Ni", "Si", "Si", "Si", "Si", "Ni", "Ni", "Si", "Si", "Ni", "Ni", "Si", "Si", "Si", "Si", "Si", "Si", "Si", "Si", "Si", "Si", "Si", "Si", "Si", "Si", "Si", "Si", "Si", "Si", "Si", "Si", "Si", "Si", "Si", "Si", "Si", "Si", "Si", "Si", "Si", "Si", "Si", "Si", "Si", "Si", "Si", "Si", "Si", "Si", "Si", "Si", "Si", "Si", "Si", "Si", "Si", "Si", "Si", "Si", "Si", "Si", "Ti", "Ti", "Si", "Si", "Si", "Si", "Ni", "Si", "Si", "Si", "Ni", "Si", "Ni", "Ni", "Ti", "Ti", "Ti", "Ti", "Ni", "Ni", "Ni", "Ni", "Ti", "Ti", "Ti", "Ti", "Ni", "Ni", "Ni", "Ni", "Ti", "Ti", "Ti", "Ti", "Ni", "Ni", "Ni", "Ni", "Ti", "Ti", "Ti", "Ti"], "cartesian_positions_angstrom": [[3.836, 3.255, -15.291], [-0.005, 3.391, -15.154], [-1.927, 6.558, -14.334], [1.931, 6.585, -14.309], [1.996, 4.009, -13.794], [-1.975, 4.006, -13.794], [0.006, 1.428, -13.58], [3.827, 1.407, -13.579], [0.005, 5.456, -13.153], [3.852, 5.551, -13.057], [-1.894, 6.508, -12.012], [1.914, 6.503, -11.997], [-0.001, 3.515, -11.861], [3.847, 3.518, -11.821], [5.768, 2.188, -11.615], [1.923, 2.193, -11.611], [-0.002, 1.127, -10.758], [3.844, 1.143, -10.741], [-0.009, 5.523, -10.686], [3.844, 5.519, -10.636], [-1.925, 4.157, -10.286], [1.903, 4.164, -10.288], [0.012, 6.62, -8.46], [3.86, 6.618, -8.451], [5.774, 3.331, -8.111], [1.925, 3.335, -8.113], [5.78, 1.049, -7.537], [1.932, 1.05, -7.537], [3.847, 4.462, -7.413], [-0.001, 4.463, -7.412], [1.923, 1.11, -5.104], [0.0, 4.442, -5.104], [5.77, 1.11, -5.104], [3.846, 4.442, -5.104], [3.846, 2.221, -4.318], [1.923, 5.552, -4.318], [0.0, 2.221, -4.318], [-1.923, 5.552, -4.318], [3.846, 2.221, -1.963], [1.923, 5.552, -1.963], [0.0, 2.221, -1.963], [-1.923, 5.552, -1.963], [-1.923, 3.331, -1.178], [-3.846, 6.662, -1.178], [1.923, 3.331, -1.178], [0.0, 6.662, -1.178], [-1.923, 3.331, 1.178], [-3.846, 6.662, 1.178], [1.923, 3.331, 1.178], [0.0, 6.662, 1.178], [0.0, 4.442, 1.963], [1.923, 1.11, 1.963], [3.846, 4.442, 1.963], [5.77, 1.11, 1.963], [0.0, 4.442, 4.318], [1.923, 1.11, 4.318], [3.846, 4.442, 4.318], [5.77, 1.11, 4.318], [1.923, 5.552, 5.104], [3.846, 2.221, 5.104], [-1.923, 5.552, 5.104], [0.0, 2.221, 5.104], [3.826, 2.122, 7.45], [-0.008, 2.116, 7.449], [-1.926, 5.548, 7.472], [1.914, 5.592, 7.476], [1.904, 3.337, 8.19], [5.754, 3.294, 8.181], [-3.836, 6.588, 8.387], [-0.025, 6.597, 8.4], [3.71, 2.294, 10.125], [0.114, 2.293, 10.128], [1.929, 4.004, 10.457], [-1.917, 3.739, 10.454], [3.856, 6.533, 10.821], [-0.018, 6.55, 10.843], [-1.932, 5.487, 11.779], [5.774, 1.352, 11.808], [3.833, 4.152, 11.969], [0.005, 4.153, 11.968], [1.916, 5.663, 11.91], [1.901, 1.214, 11.97], [3.83, 2.117, 12.98], [-0.002, 2.156, 13.027], [3.979, 6.24, 13.588], [-0.136, 6.23, 13.592], [1.934, 3.641, 13.862], [-1.966, 3.577, 13.888], [5.763, 0.9, 14.05], [1.919, 1.182, 14.359], [-0.025, 4.333, 15.251], [3.86, 4.373, 15.296], [3.96, 1.734, 15.661], [-0.128, 1.725, 15.655], [-1.921, 5.808, 15.97], [1.895, 5.784, 15.916], [1.917, 3.132, 16.29], [5.766, 3.263, 16.458], [0.022, 6.5, 17.346], [3.815, 6.472, 17.326], [3.801, 3.858, 17.787], [0.045, 3.871, 17.77], [1.909, 1.252, 18.003], [5.773, 1.239, 18.098], [1.924, 5.295, 18.45], [-1.916, 5.318, 18.45], [3.845, 1.938, 19.496], [0.015, 1.935, 19.493], [3.831, 6.011, 19.86], [0.051, 6.014, 19.867], [1.922, 3.342, 20.13], [5.786, 3.397, 20.094]]}}, {"contact_face": "(101)", "contact_strains_percent": [4.0, -3.2], "area_angstrom2": 51.3, "formula": "Ni27Si60Ti21", "electron_barrier_eV": 0.4, "hole_barrier_eV": 0.72, "interface_energy_J_per_m2": -0.39, "rough_electron_barriers_at_the_semiconductors_upper_and_lower_faces_from_the_field_in_its_middle_eV": [0.18, 0.62], "depth_of_the_deepest_atom_whose_bonding_differs_from_the_bulks_angstrom": 4.0, "k_mesh": [4, 4, 1], "largest_force_eV_per_angstrom": 0.06, "relaxation_settled": true, "thickest_mixed_layer_angstrom": 1.2, "contact_atoms": 48, "contact_atoms_over_3.6_angstrom_from_the_semiconductors": 20, "structure_from_the_learned_potential": {"lattice_angstrom": [[7.693, 0.0, 0.0], [-3.846, 6.662, 0.0], [1.894, 1.123, 34.804]], "species": ["Ni", "Ni", "Ni", "Ni", "Ti", "Ti", "Ti", "Ti", "Ni", "Ni", "Si", "Si", "Si", "Si", "Ni", "Ni", "Ni", "Ni", "Si", "Si", "Si", "Si", "Si", "Si", "Si", "Si", "Si", "Si", "Si", "Si", "Si", "Si", "Si", "Si", "Si", "Si", "Si", "Si", "Si", "Si", "Si", "Si", "Si", "Si", "Si", "Si", "Si", "Si", "Si", "Si", "Si", "Si", "Si", "Si", "Si", "Si", "Si", "Si", "Si", "Si", "Si", "Si", "Si", "Si", "Si", "Si", "Si", "Si", "Si", "Si", "Ti", "Ni", "Ni", "Si", "Si", "Si", "Ni", "Si", "Ni", "Ni", "Ti", "Ti", "Ti", "Ti", "Ni", "Ni", "Ni", "Ni", "Ti", "Ti", "Ti", "Ti", "Ni", "Ni", "Ni", "Ni", "Ti", "Ti", "Ti", "Ti", "Ni", "Ni", "Ni", "Ni", "Ti", "Ti", "Ti", "Ti"], "cartesian_positions_angstrom": [[0.085, 2.267, -15.392], [-1.87, 5.583, -15.352], [2.055, 5.631, -14.45], [3.972, 2.292, -14.449], [-1.444, 3.597, -13.953], [0.474, 0.285, -13.946], [-0.168, 6.564, -13.598], [1.75, 3.232, -13.608], [4.059, 4.563, -13.505], [5.979, 1.232, -13.494], [2.042, 5.621, -12.098], [3.965, 2.291, -12.097], [-2.033, 5.489, -11.983], [-0.107, 2.161, -11.971], [1.922, 1.11, -11.716], [-0.002, 4.442, -11.717], [3.802, 4.416, -11.16], [5.725, 1.085, -11.153], [-0.077, 6.619, -10.666], [1.848, 3.289, -10.666], [0.048, 0.028, -10.547], [-1.877, 3.362, -10.547], [1.916, 3.325, -8.284], [-0.006, 6.655, -8.285], [-3.829, 6.667, -8.208], [-1.906, 3.337, -8.208], [5.764, 1.104, -7.469], [3.841, 4.433, -7.468], [1.94, 1.117, -7.462], [0.016, 4.447, -7.462], [1.923, 1.11, -5.104], [0.0, 4.442, -5.104], [5.77, 1.11, -5.104], [3.846, 4.442, -5.104], [3.846, 2.221, -4.318], [1.923, 5.552, -4.318], [0.0, 2.221, -4.318], [-1.923, 5.552, -4.318], [3.846, 2.221, -1.963], [1.923, 5.552, -1.963], [0.0, 2.221, -1.963], [-1.923, 5.552, -1.963], [-1.923, 3.331, -1.178], [-3.846, 6.662, -1.178], [1.923, 3.331, -1.178], [0.0, 6.662, -1.178], [-1.923, 3.331, 1.178], [-3.846, 6.662, 1.178], [1.923, 3.331, 1.178], [0.0, 6.662, 1.178], [0.0, 4.442, 1.963], [1.923, 1.11, 1.963], [3.846, 4.442, 1.963], [5.77, 1.11, 1.963], [0.0, 4.442, 4.318], [1.923, 1.11, 4.318], [3.846, 4.442, 4.318], [5.77, 1.11, 4.318], [1.923, 5.552, 5.104], [3.846, 2.221, 5.104], [-1.923, 5.552, 5.104], [0.0, 2.221, 5.104], [0.079, 2.22, 7.375], [-1.88, 5.581, 7.455], [3.904, 2.245, 7.481], [1.924, 5.585, 7.52], [-1.875, 3.372, 8.243], [-3.813, 6.606, 8.31], [3.836, 0.023, 8.35], [1.992, 3.382, 8.399], [0.01, 2.177, 9.746], [3.319, 1.978, 9.762], [3.73, 4.368, 10.665], [5.713, 3.365, 10.655], [3.808, 6.594, 10.736], [-0.336, 6.503, 10.736], [5.52, 1.03, 10.983], [1.788, 3.327, 10.972], [-0.153, 4.363, 11.709], [1.746, 1.069, 11.723], [2.054, 5.56, 12.353], [3.904, 2.388, 12.356], [-2.361, 5.298, 12.542], [-0.528, 1.96, 12.576], [-0.11, 6.619, 12.94], [1.581, 3.165, 13.253], [3.704, 6.58, 14.01], [5.575, 3.274, 14.059], [0.094, 4.662, 14.478], [2.146, 1.126, 14.456], [3.354, 4.218, 14.736], [5.317, 0.851, 14.698], [-0.111, 2.18, 15.11], [-2.11, 5.476, 15.222], [1.795, 5.525, 16.187], [3.776, 2.192, 16.131], [-1.668, 3.489, 16.577], [0.228, 0.182, 16.564], [1.535, 3.112, 16.829], [-0.385, 6.495, 16.906], [5.72, 1.11, 17.231], [3.76, 4.421, 17.249], [0.016, 4.477, 18.289], [1.91, 1.138, 18.318], [4.186, 2.43, 18.71], [2.254, 5.792, 18.721], [-0.318, 2.075, 18.898], [-2.255, 5.384, 18.89]]}, "structure_relaxed_in_r2scan": {"lattice_angstrom": [[7.693, 0.0, 0.0], [-3.846, 6.662, 0.0], [1.902, 1.127, 34.791]], "species": ["Ni", "Ni", "Ni", "Ni", "Ti", "Ti", "Ti", "Ti", "Ni", "Ni", "Si", "Si", "Si", "Si", "Ni", "Ni", "Ni", "Ni", "Si", "Si", "Si", "Si", "Si", "Si", "Si", "Si", "Si", "Si", "Si", "Si", "Si", "Si", "Si", "Si", "Si", "Si", "Si", "Si", "Si", "Si", "Si", "Si", "Si", "Si", "Si", "Si", "Si", "Si", "Si", "Si", "Si", "Si", "Si", "Si", "Si", "Si", "Si", "Si", "Si", "Si", "Si", "Si", "Si", "Si", "Si", "Si", "Si", "Si", "Si", "Si", "Ti", "Ni", "Ni", "Si", "Si", "Si", "Ni", "Si", "Ni", "Ni", "Ti", "Ti", "Ti", "Ti", "Ni", "Ni", "Ni", "Ni", "Ti", "Ti", "Ti", "Ti", "Ni", "Ni", "Ni", "Ni", "Ti", "Ti", "Ti", "Ti", "Ni", "Ni", "Ni", "Ni", "Ti", "Ti", "Ti", "Ti"], "cartesian_positions_angstrom": [[0.105, 2.285, -15.404], [-1.85, 5.601, -15.378], [2.062, 5.638, -14.44], [3.972, 2.296, -14.432], [-1.414, 3.61, -13.98], [0.508, 0.29, -13.974], [-0.144, 6.567, -13.572], [1.774, 3.245, -13.577], [4.079, 4.579, -13.523], [6.003, 1.252, -13.52], [2.025, 5.599, -12.083], [3.944, 2.268, -12.08], [-2.022, 5.493, -11.988], [-0.098, 2.164, -11.979], [1.916, 1.108, -11.68], [-0.006, 4.44, -11.682], [3.812, 4.416, -11.188], [5.733, 1.084, -11.189], [-0.072, 6.621, -10.651], [1.853, 3.289, -10.654], [0.041, 0.024, -10.569], [-1.884, 3.353, -10.568], [1.913, 3.32, -8.278], [-0.01, 6.651, -8.277], [-3.843, 6.66, -8.218], [-1.92, 3.328, -8.218], [5.758, 1.101, -7.469], [3.835, 4.432, -7.469], [1.927, 1.109, -7.463], [0.004, 4.44, -7.463], [1.923, 1.11, -5.104], [0.0, 4.442, -5.104], [5.77, 1.11, -5.104], [3.846, 4.442, -5.104], [3.846, 2.221, -4.318], [1.923, 5.552, -4.318], [0.0, 2.221, -4.318], [-1.923, 5.552, -4.318], [3.846, 2.221, -1.963], [1.923, 5.552, -1.963], [0.0, 2.221, -1.963], [-1.923, 5.552, -1.963], [-1.923, 3.331, -1.178], [-3.846, 6.662, -1.178], [1.923, 3.331, -1.178], [0.0, 6.662, -1.178], [-1.923, 3.331, 1.178], [-3.846, 6.662, 1.178], [1.923, 3.331, 1.178], [0.0, 6.662, 1.178], [0.0, 4.442, 1.963], [1.923, 1.11, 1.963], [3.846, 4.442, 1.963], [5.77, 1.11, 1.963], [0.0, 4.442, 4.318], [1.923, 1.11, 4.318], [3.846, 4.442, 4.318], [5.77, 1.11, 4.318], [1.923, 5.552, 5.104], [3.846, 2.221, 5.104], [-1.923, 5.552, 5.104], [0.0, 2.221, 5.104], [0.071, 2.192, 7.368], [-1.865, 5.594, 7.463], [3.89, 2.274, 7.482], [1.914, 5.574, 7.532], [-1.886, 3.384, 8.245], [-3.822, 6.58, 8.329], [3.848, 0.05, 8.367], [1.986, 3.399, 8.452], [-0.007, 2.185, 9.726], [3.318, 1.966, 9.752], [3.715, 4.374, 10.694], [5.686, 3.353, 10.659], [3.785, 6.599, 10.74], [-0.338, 6.504, 10.764], [5.529, 1.028, 10.969], [1.767, 3.321, 10.968], [-0.164, 4.368, 11.731], [1.728, 1.071, 11.746], [2.019, 5.572, 12.337], [3.898, 2.366, 12.363], [-2.368, 5.293, 12.522], [-0.501, 1.996, 12.568], [-0.142, 6.609, 12.986], [1.616, 3.183, 13.262], [3.701, 6.57, 13.983], [5.561, 3.271, 14.041], [0.091, 4.633, 14.472], [2.127, 1.139, 14.454], [3.367, 4.238, 14.731], [5.347, 0.869, 14.696], [-0.098, 2.19, 15.092], [-2.099, 5.487, 15.203], [1.799, 5.531, 16.165], [3.783, 2.194, 16.105], [-1.672, 3.478, 16.548], [0.224, 0.185, 16.54], [1.571, 3.129, 16.798], [-0.362, 6.509, 16.864], [5.735, 1.118, 17.243], [3.791, 4.436, 17.248], [0.031, 4.481, 18.262], [1.921, 1.14, 18.293], [4.194, 2.431, 18.668], [2.268, 5.788, 18.674], [-0.274, 2.099, 18.882], [-2.211, 5.398, 18.871]]}}, {"contact_face": "(101)", "contact_strains_percent": [4.0, -3.2], "area_angstrom2": 51.3, "formula": "Ni25Si56Ti22", "electron_barrier_eV": 0.41, "hole_barrier_eV": 0.71, "interface_energy_J_per_m2": -0.31, "rough_electron_barriers_at_the_semiconductors_upper_and_lower_faces_from_the_field_in_its_middle_eV": [0.75, 0.07], "depth_of_the_deepest_atom_whose_bonding_differs_from_the_bulks_angstrom": 4.0, "k_mesh": [4, 4, 1], "largest_force_eV_per_angstrom": 0.059, "relaxation_settled": true, "thickest_mixed_layer_angstrom": 1.4, "contact_atoms": 47, "contact_atoms_over_3.6_angstrom_from_the_semiconductors": 20, "structure_from_the_learned_potential": {"lattice_angstrom": [[7.693, 0.0, 0.0], [-3.846, 6.662, 0.0], [-1.88, 1.442, 33.301]], "species": ["Ni", "Ni", "Ni", "Ni", "Ti", "Ti", "Ti", "Ti", "Ni", "Ni", "Si", "Si", "Si", "Si", "Ni", "Ni", "Ti", "Si", "Si", "Si", "Si", "Si", "Si", "Si", "Si", "Si", "Si", "Si", "Si", "Si", "Si", "Si", "Si", "Si", "Si", "Si", "Si", "Si", "Si", "Si", "Si", "Si", "Si", "Si", "Si", "Si", "Si", "Si", "Si", "Si", "Si", "Si", "Si", "Si", "Si", "Si", "Si", "Si", "Si", "Si", "Si", "Si", "Si", "Si", "Si", "Ti", "Ni", "Ni", "Ni", "Si", "Si", "Si", "Si", "Ni", "Ni", "Ti", "Ti", "Ti", "Ti", "Ni", "Ni", "Ni", "Ni", "Ti", "Ti", "Ti", "Ti", "Ni", "Ni", "Ni", "Ni", "Ti", "Ti", "Ti", "Ti", "Ni", "Ni", "Ni", "Ni", "Ti", "Ti", "Ti", "Ti"], "cartesian_positions_angstrom": [[3.858, 0.295, -13.764], [-0.013, 0.301, -13.771], [-1.926, 3.801, -13.014], [1.92, 3.744, -12.881], [-1.928, 6.256, -12.313], [1.927, 6.228, -12.294], [3.893, 2.236, -12.113], [-0.049, 2.232, -12.11], [-0.046, 4.725, -11.519], [3.89, 4.724, -11.515], [-1.923, 3.566, -10.771], [1.923, 3.752, -10.675], [-0.042, 0.153, -10.564], [3.887, 0.153, -10.576], [1.922, 1.437, -10.618], [5.766, 1.39, -9.985], [-1.917, 5.656, -9.298], [1.929, 3.311, -8.372], [5.773, 3.257, -8.394], [3.776, 6.664, -8.19], [0.086, 6.67, -8.199], [1.93, 1.115, -7.475], [3.851, 4.379, -7.481], [0.007, 4.383, -7.484], [5.778, 1.134, -7.425], [1.923, 1.11, -5.104], [0.0, 4.442, -5.104], [5.77, 1.11, -5.104], [3.846, 4.442, -5.104], [3.846, 2.221, -4.318], [1.923, 5.552, -4.318], [0.0, 2.221, -4.318], [-1.923, 5.552, -4.318], [3.846, 2.221, -1.963], [1.923, 5.552, -1.963], [0.0, 2.221, -1.963], [-1.923, 5.552, -1.963], [-1.923, 3.331, -1.178], [-3.846, 6.662, -1.178], [1.923, 3.331, -1.178], [0.0, 6.662, -1.178], [-1.923, 3.331, 1.178], [-3.846, 6.662, 1.178], [1.923, 3.331, 1.178], [0.0, 6.662, 1.178], [0.0, 4.442, 1.963], [1.923, 1.11, 1.963], [3.846, 4.442, 1.963], [5.77, 1.11, 1.963], [0.0, 4.442, 4.318], [1.923, 1.11, 4.318], [3.846, 4.442, 4.318], [5.77, 1.11, 4.318], [1.923, 5.552, 5.104], [3.846, 2.221, 5.104], [-1.923, 5.552, 5.104], [0.0, 2.221, 5.104], [0.045, 2.22, 7.389], [-1.94, 5.466, 7.444], [3.846, 2.127, 7.51], [1.905, 5.543, 7.508], [5.733, 3.286, 8.344], [2.02, 3.361, 8.367], [-3.819, 6.61, 8.348], [-0.084, 6.554, 8.387], [0.061, 2.258, 9.798], [-2.005, 6.237, 9.914], [-1.885, 3.717, 10.623], [1.945, 3.74, 10.645], [0.011, 5.068, 10.712], [3.87, 4.972, 10.727], [2.091, 1.506, 11.153], [5.726, 1.473, 11.179], [0.061, 0.452, 11.802], [3.887, 0.335, 12.038], [3.894, 2.969, 12.454], [0.06, 2.973, 12.51], [2.049, 5.527, 12.584], [-1.991, 5.505, 12.631], [1.951, 1.325, 13.375], [5.838, 1.325, 13.396], [0.043, 4.968, 13.988], [3.888, 4.752, 14.211], [3.884, 0.815, 14.654], [0.053, 0.738, 14.646], [-1.799, 3.398, 14.86], [1.886, 3.408, 14.856], [1.967, 5.985, 15.244], [-1.879, 5.974, 15.264], [3.888, 2.781, 16.25], [0.045, 2.641, 16.376], [0.048, 5.293, 16.644], [3.886, 5.332, 16.722], [5.781, 1.257, 16.971], [1.996, 1.259, 16.977], [1.955, 3.864, 17.375], [-1.869, 3.865, 17.371], [3.89, 0.578, 18.416], [0.043, 0.602, 18.413], [0.044, 3.194, 18.836], [3.889, 3.174, 18.8], [1.928, 5.796, 19.028], [-1.846, 5.793, 19.025]]}, "structure_relaxed_in_r2scan": {"lattice_angstrom": [[7.693, 0.0, 0.0], [-3.846, 6.662, 0.0], [-1.911, 1.524, 33.301]], "species": ["Ni", "Ni", "Ni", "Ni", "Ti", "Ti", "Ti", "Ti", "Ni", "Ni", "Si", "Si", "Si", "Si", "Ni", "Ni", "Ti", "Si", "Si", "Si", "Si", "Si", "Si", "Si", "Si", "Si", "Si", "Si", "Si", "Si", "Si", "Si", "Si", "Si", "Si", "Si", "Si", "Si", "Si", "Si", "Si", "Si", "Si", "Si", "Si", "Si", "Si", "Si", "Si", "Si", "Si", "Si", "Si", "Si", "Si", "Si", "Si", "Si", "Si", "Si", "Si", "Si", "Si", "Si", "Si", "Ti", "Ni", "Ni", "Ni", "Si", "Si", "Si", "Si", "Ni", "Ni", "Ti", "Ti", "Ti", "Ti", "Ni", "Ni", "Ni", "Ni", "Ti", "Ti", "Ti", "Ti", "Ni", "Ni", "Ni", "Ni", "Ti", "Ti", "Ti", "Ti", "Ni", "Ni", "Ni", "Ni", "Ti", "Ti", "Ti", "Ti"], "cartesian_positions_angstrom": [[3.9, 0.225, -13.756], [-0.023, 0.253, -13.773], [-1.913, 3.785, -13.088], [1.939, 3.484, -12.724], [-1.924, 6.175, -12.342], [1.933, 6.143, -12.302], [3.998, 2.191, -12.134], [-0.126, 2.193, -12.139], [-0.026, 4.72, -11.56], [3.883, 4.716, -11.55], [-1.921, 3.587, -10.799], [1.925, 3.834, -10.583], [-0.023, 0.168, -10.575], [3.89, 0.171, -10.582], [1.928, 1.453, -10.844], [5.785, 1.404, -9.953], [-1.907, 5.698, -9.368], [1.914, 3.336, -8.319], [5.771, 3.28, -8.436], [3.76, 6.664, -8.187], [0.089, 6.702, -8.195], [1.914, 1.118, -7.477], [3.85, 4.399, -7.474], [-0.013, 4.425, -7.476], [5.778, 1.177, -7.426], [1.923, 1.11, -5.104], [0.0, 4.442, -5.104], [5.77, 1.11, -5.104], [3.846, 4.442, -5.104], [3.846, 2.221, -4.318], [1.923, 5.552, -4.318], [0.0, 2.221, -4.318], [-1.923, 5.552, -4.318], [3.846, 2.221, -1.963], [1.923, 5.552, -1.963], [0.0, 2.221, -1.963], [-1.923, 5.552, -1.963], [-1.923, 3.331, -1.178], [-3.846, 6.662, -1.178], [1.923, 3.331, -1.178], [0.0, 6.662, -1.178], [-1.923, 3.331, 1.178], [-3.846, 6.662, 1.178], [1.923, 3.331, 1.178], [0.0, 6.662, 1.178], [0.0, 4.442, 1.963], [1.923, 1.11, 1.963], [3.846, 4.442, 1.963], [5.77, 1.11, 1.963], [0.0, 4.442, 4.318], [1.923, 1.11, 4.318], [3.846, 4.442, 4.318], [5.77, 1.11, 4.318], [1.923, 5.552, 5.104], [3.846, 2.221, 5.104], [-1.923, 5.552, 5.104], [0.0, 2.221, 5.104], [0.053, 2.187, 7.393], [-1.913, 5.457, 7.424], [3.852, 2.113, 7.517], [1.907, 5.544, 7.502], [5.741, 3.281, 8.331], [2.022, 3.361, 8.362], [-3.79, 6.574, 8.341], [-0.082, 6.543, 8.395], [0.061, 2.258, 9.823], [-2.011, 6.256, 9.995], [-1.87, 3.698, 10.619], [1.938, 3.746, 10.634], [0.01, 5.07, 10.707], [3.874, 4.961, 10.68], [2.098, 1.522, 11.205], [5.722, 1.478, 11.228], [0.053, 0.477, 11.81], [3.892, 0.334, 12.115], [3.895, 2.972, 12.473], [0.063, 2.996, 12.553], [2.077, 5.535, 12.586], [-2.026, 5.518, 12.64], [1.928, 1.344, 13.431], [5.85, 1.347, 13.442], [0.041, 4.97, 13.995], [3.89, 4.732, 14.249], [3.881, 0.814, 14.693], [0.045, 0.715, 14.692], [-1.807, 3.427, 14.878], [1.889, 3.429, 14.874], [1.962, 5.997, 15.246], [-1.879, 5.989, 15.267], [3.878, 2.794, 16.266], [0.035, 2.661, 16.374], [0.037, 5.29, 16.629], [3.872, 5.337, 16.775], [5.805, 1.298, 16.967], [1.962, 1.293, 16.972], [1.927, 3.913, 17.4], [-1.869, 3.912, 17.401], [3.876, 0.665, 18.327], [0.026, 0.606, 18.431], [0.032, 3.194, 18.858], [3.861, 3.197, 18.784], [1.823, 5.854, 19.055], [-1.767, 5.836, 19.051]]}}, {"contact_face": "(10-2)", "contact_strains_percent": [4.2, -3.2], "area_angstrom2": 51.3, "formula": "Ni25Si60Ti23", "electron_barrier_eV": 0.29, "hole_barrier_eV": 0.82, "interface_energy_J_per_m2": -0.35, "rough_electron_barriers_at_the_semiconductors_upper_and_lower_faces_from_the_field_in_its_middle_eV": [0.35, 0.24], "depth_of_the_deepest_atom_whose_bonding_differs_from_the_bulks_angstrom": 4.0, "k_mesh": [4, 4, 1], "largest_force_eV_per_angstrom": 0.045, "relaxation_settled": true, "thickest_mixed_layer_angstrom": 1.9, "contact_atoms": 48, "contact_atoms_over_3.6_angstrom_from_the_semiconductors": 20, "structure_from_the_learned_potential": {"lattice_angstrom": [[7.693, 0.0, 0.0], [-3.846, 6.662, 0.0], [4.37, -2.402, 34.599]], "species": ["Ni", "Ni", "Ni", "Ni", "Ti", "Ti", "Ti", "Ti", "Ni", "Ni", "Si", "Si", "Si", "Si", "Ni", "Ni", "Ni", "Ti", "Si", "Si", "Si", "Si", "Si", "Si", "Si", "Si", "Si", "Si", "Si", "Si", "Si", "Si", "Si", "Si", "Si", "Si", "Si", "Si", "Si", "Si", "Si", "Si", "Si", "Si", "Si", "Si", "Si", "Si", "Si", "Si", "Si", "Si", "Si", "Si", "Si", "Si", "Si", "Si", "Si", "Si", "Si", "Si", "Si", "Si", "Si", "Si", "Si", "Si", "Si", "Ti", "Ti", "Si", "Ni", "Si", "Ni", "Si", "Si", "Si", "Ni", "Ni", "Ti", "Ti", "Ti", "Ti", "Ni", "Ni", "Ni", "Ni", "Ti", "Ti", "Ti", "Ti", "Ni", "Ni", "Ni", "Ni", "Ti", "Ti", "Ti", "Ti", "Ni", "Ni", "Ni", "Ni", "Ti", "Ti", "Ti", "Ti"], "cartesian_positions_angstrom": [[3.305, 6.343, -13.798], [5.2, 2.989, -13.83], [1.238, 2.93, -13.064], [-0.695, 6.245, -13.024], [-0.932, 1.698, -12.353], [-2.821, 5.017, -12.324], [1.624, 5.396, -12.184], [3.581, 2.014, -12.175], [-0.534, 4.066, -11.582], [1.365, 0.827, -11.587], [1.499, 3.03, -10.871], [-0.666, 6.289, -10.802], [3.439, 6.441, -10.576], [5.328, 3.077, -10.538], [5.163, 0.727, -10.413], [3.329, 4.183, -10.176], [0.89, 4.951, -9.639], [-0.258, 2.113, -9.321], [1.943, 3.269, -8.423], [3.86, 0.056, -8.427], [3.791, 6.535, -8.204], [5.643, 3.364, -8.145], [-0.029, 4.446, -7.516], [1.906, 1.047, -7.52], [5.722, 1.098, -7.438], [3.726, 4.37, -7.41], [1.923, 1.11, -5.104], [0.0, 4.442, -5.104], [5.77, 1.11, -5.104], [3.846, 4.442, -5.104], [3.846, 2.221, -4.318], [1.923, 5.552, -4.318], [0.0, 2.221, -4.318], [-1.923, 5.552, -4.318], [3.846, 2.221, -1.963], [1.923, 5.552, -1.963], [0.0, 2.221, -1.963], [-1.923, 5.552, -1.963], [-1.923, 3.331, -1.178], [-3.846, 6.662, -1.178], [1.923, 3.331, -1.178], [0.0, 6.662, -1.178], [-1.923, 3.331, 1.178], [-3.846, 6.662, 1.178], [1.923, 3.331, 1.178], [0.0, 6.662, 1.178], [0.0, 4.442, 1.963], [1.923, 1.11, 1.963], [3.846, 4.442, 1.963], [5.77, 1.11, 1.963], [0.0, 4.442, 4.318], [1.923, 1.11, 4.318], [3.846, 4.442, 4.318], [5.77, 1.11, 4.318], [1.923, 5.552, 5.104], [3.846, 2.221, 5.104], [-1.923, 5.552, 5.104], [0.0, 2.221, 5.104], [-1.917, 5.585, 7.447], [-0.015, 2.19, 7.474], [1.884, 5.547, 7.46], [3.835, 2.19, 7.492], [5.767, 3.34, 8.21], [7.67, 0.007, 8.34], [1.907, 3.303, 8.276], [3.852, 0.021, 8.41], [2.158, 6.435, 10.286], [-1.924, 6.51, 10.212], [-1.79, 4.139, 10.4], [0.119, 1.791, 10.485], [3.985, 1.522, 10.684], [1.949, 4.039, 10.534], [3.987, 6.311, 11.955], [3.966, 3.996, 11.956], [5.942, 2.884, 12.191], [0.114, 4.148, 12.205], [5.806, 0.661, 12.483], [2.176, 0.684, 12.388], [2.015, 2.913, 12.518], [0.149, 6.241, 13.235], [0.06, 1.722, 13.7], [-2.079, 5.025, 13.75], [2.55, 5.146, 13.911], [4.173, 2.195, 13.918], [0.346, 4.063, 14.445], [2.247, 0.816, 14.639], [5.786, 0.622, 15.054], [4.143, 4.121, 15.524], [-0.178, 5.984, 15.866], [1.764, 2.792, 15.923], [-3.481, 6.562, 16.09], [-1.394, 2.961, 16.051], [3.994, 1.784, 16.462], [2.076, 5.17, 16.491], [-1.901, 5.058, 17.431], [0.172, 1.833, 17.642], [5.528, 0.483, 17.883], [3.573, 3.783, 17.961], [2.336, 0.784, 18.197], [0.34, 4.208, 18.242], [5.808, 2.849, 18.579], [3.895, 6.204, 18.589], [0.019, 6.181, 19.674], [1.904, 2.824, 19.647], [-0.327, 1.546, 20.067], [-2.239, 4.87, 20.02], [4.131, 1.898, 20.262], [2.231, 5.231, 20.252]]}, "structure_relaxed_in_r2scan": {"lattice_angstrom": [[7.693, 0.0, 0.0], [-3.846, 6.662, 0.0], [4.379, -2.371, 34.576]], "species": ["Ni", "Ni", "Ni", "Ni", "Ti", "Ti", "Ti", "Ti", "Ni", "Ni", "Si", "Si", "Si", "Si", "Ni", "Ni", "Ni", "Ti", "Si", "Si", "Si", "Si", "Si", "Si", "Si", "Si", "Si", "Si", "Si", "Si", "Si", "Si", "Si", "Si", "Si", "Si", "Si", "Si", "Si", "Si", "Si", "Si", "Si", "Si", "Si", "Si", "Si", "Si", "Si", "Si", "Si", "Si", "Si", "Si", "Si", "Si", "Si", "Si", "Si", "Si", "Si", "Si", "Si", "Si", "Si", "Si", "Si", "Si", "Si", "Ti", "Ti", "Si", "Ni", "Si", "Ni", "Si", "Si", "Si", "Ni", "Ni", "Ti", "Ti", "Ti", "Ti", "Ni", "Ni", "Ni", "Ni", "Ti", "Ti", "Ti", "Ti", "Ni", "Ni", "Ni", "Ni", "Ti", "Ti", "Ti", "Ti", "Ni", "Ni", "Ni", "Ni", "Ti", "Ti", "Ti", "Ti"], "cartesian_positions_angstrom": [[3.355, 6.356, -13.674], [5.11, 2.931, -13.862], [1.228, 2.929, -13.073], [-0.681, 6.234, -13.011], [-0.994, 1.725, -12.328], [-2.817, 4.959, -12.292], [1.578, 5.371, -12.172], [3.545, 1.984, -12.168], [-0.552, 4.056, -11.566], [1.31, 0.784, -11.64], [1.468, 2.989, -10.879], [-0.752, 6.25, -10.772], [3.396, 6.414, -10.562], [5.285, 3.045, -10.495], [5.103, 0.705, -10.516], [3.292, 4.146, -10.194], [0.851, 4.928, -9.639], [-0.301, 2.104, -9.368], [1.952, 3.271, -8.441], [3.883, 0.052, -8.44], [3.792, 6.541, -8.181], [5.65, 3.385, -8.109], [-0.027, 4.444, -7.521], [1.917, 1.044, -7.526], [5.717, 1.116, -7.428], [3.713, 4.372, -7.398], [1.923, 1.11, -5.104], [0.0, 4.442, -5.104], [5.77, 1.11, -5.104], [3.846, 4.442, -5.104], [3.846, 2.221, -4.318], [1.923, 5.552, -4.318], [0.0, 2.221, -4.318], [-1.923, 5.552, -4.318], [3.846, 2.221, -1.963], [1.923, 5.552, -1.963], [0.0, 2.221, -1.963], [-1.923, 5.552, -1.963], [-1.923, 3.331, -1.178], [-3.846, 6.662, -1.178], [1.923, 3.331, -1.178], [0.0, 6.662, -1.178], [-1.923, 3.331, 1.178], [-3.846, 6.662, 1.178], [1.923, 3.331, 1.178], [0.0, 6.662, 1.178], [0.0, 4.442, 1.963], [1.923, 1.11, 1.963], [3.846, 4.442, 1.963], [5.77, 1.11, 1.963], [0.0, 4.442, 4.318], [1.923, 1.11, 4.318], [3.846, 4.442, 4.318], [5.77, 1.11, 4.318], [1.923, 5.552, 5.104], [3.846, 2.221, 5.104], [-1.923, 5.552, 5.104], [0.0, 2.221, 5.104], [-1.888, 5.612, 7.443], [0.015, 2.194, 7.468], [1.897, 5.596, 7.449], [3.86, 2.216, 7.486], [5.802, 3.373, 8.19], [7.701, 0.018, 8.384], [1.923, 3.359, 8.227], [3.864, 0.054, 8.453], [2.227, 6.403, 10.358], [-1.98, 6.405, 10.331], [-1.826, 4.02, 10.449], [0.151, 1.638, 10.666], [3.985, 1.423, 10.835], [2.011, 4.019, 10.496], [3.966, 6.247, 12.066], [3.964, 3.954, 12.039], [5.993, 2.902, 12.377], [0.124, 4.234, 12.015], [5.809, 0.647, 12.563], [2.158, 0.673, 12.505], [1.969, 2.908, 12.47], [0.13, 6.207, 13.276], [0.106, 1.586, 13.819], [-2.161, 5.065, 13.863], [2.449, 5.075, 13.967], [4.077, 2.127, 13.97], [0.108, 3.912, 14.22], [2.242, 0.723, 14.849], [5.761, 0.564, 15.112], [4.037, 4.078, 15.555], [-0.057, 5.825, 15.845], [1.697, 2.888, 15.903], [-3.558, 6.534, 16.161], [-1.453, 2.92, 16.03], [3.952, 1.732, 16.479], [2.112, 5.186, 16.673], [-1.931, 5.017, 17.318], [0.174, 1.868, 17.622], [5.502, 0.515, 17.932], [3.581, 3.748, 17.988], [2.338, 0.724, 18.147], [0.287, 4.208, 18.3], [5.759, 2.837, 18.544], [3.908, 6.203, 18.612], [0.018, 6.195, 19.718], [1.868, 2.816, 19.632], [-0.354, 1.616, 20.05], [-2.196, 4.844, 19.998], [4.062, 1.886, 20.256], [2.25, 5.241, 20.218]]}}], "notes_on_the_results": {"notes": ["at electron barriers under 0.11 eV the Fermi level is inside r²SCAN's own conduction band, whose electrons may hold the barrier up", "in 2 of its 4 cells the two crystals have mixed, so the interface isn't abrupt: the barrier there is that of the mixed layer found, and not of the contact's own crystal and face, and the interface energy includes the heat of that reaction, as far as this thin cell and short search let it go", "the search could add or remove atoms at the chemical potentials given, as if from a reservoir, and the interface energy includes what that gained; had the two crystals been their only source, with pure elements left over, the same cells would give −0.13 J/m², or less if those elements reacted in turn"]}, "run_times": ["structure search with the learned potential PET-MAD, 8 runs (103 to 112 atoms): 573 to 743 s each on 16 vCPUs (AMD EPYC).", "r²SCAN relaxation in our DFT code, 4 runs (103 to 112 atoms): 112 to 177 s each on 16 vCPUs (AMD EPYC, Intel Xeon).", "r²SCAN single point in our DFT code (112 atoms): 556 s on 16 vCPUs (Intel Xeon).", "r²SCAN single point in our DFT code, 3 runs (103 to 108 atoms): 74 to 116 s each on 16 vCPUs (Intel Xeon)."]}